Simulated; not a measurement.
{"formula": "Ti2MoAl", "space_group": "Fm-3m", "property": "plasma frequency and Fermi velocity", "method": {"name": "r²SCAN", "program": "The DFT code and BoltzTraP2 26.3.1", "known_error": "In our tests on 28 metals, its plasma frequencies missed the measured ones by 13% in the median and were mostly too high, most of all in the magnets Fe and FeSn, at 1.7 and 2.6 times the measured."}, "notes": ["BoltzTraP2 interpolated the bands from 120 irreducible k-points. The sums over the Fermi surface are at 300 K, without spin–orbit coupling. The plasma frequency is Drude's, unscreened. All electrons are taken to have one mean free path λ, which isn't calculated. Correlations that make electrons heavier are left out."], "structure": {"cell": {"a": 6.334}, "sites": [["Ti", "8c", 0.25, 0.25, 0.25], ["Mo", "4a", 0, 0, 0], ["Al", "4b", 0.5, 0.5, 0.5]], "relaxed_in": "r²SCAN", "starting_structure": "a calculated one from the Open Quantum Materials Database"}, "values": {"plasma_frequency_eV": 3.55, "rms_fermi_velocity_1e5_m_per_s": 3.13, "resistivity_times_mean_free_path_1e-16_ohm_m2": 13.0}, "ground_state": {"method": "r²SCAN", "program": "dft", "energy_above_hull_meV_per_atom": 7, "magnetic_order": "none"}, "notes_on_the_results": {"notes": ["On their own k-mesh, these sums have 0.78 states per eV and atom at the Fermi level.", "The remaining notes are on the crystal's structure and ground state.", "The crystal lies 7 meV per atom above another structure of this formula, one from OQMD in space group P4/mmm."]}, "run_times": {"this_property": ["r²SCAN single point with band energies, 3 runs (4 atoms, 9×9×9 k-mesh): from 6 s (bands at 56 k-points) to 9 s (bands at 320 k-points) on 4 vCPUs (AMD EPYC), summing to 22 s.", "BoltzTraP2, band interpolation and Boltzmann transport, 2 runs (4 atoms, 3 bands): 6 s (56 irreducible k-points) and 6 s (120 irreducible k-points) on 4 vCPUs (AMD EPYC).", "Together these used 2.3 vCPU-minutes."]}}